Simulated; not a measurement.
{"formula": "HfSiO4", "space_group": "I4_1/amd", "property": "a dopant's or impurity's charge states, levels and formation energy", "of": {"defect": "Er on Si's site"}, "series": ["Guests on Si's site in HfSiO4 (I4_1/amd)", "Er on Si's site in different crystals"], "results": {"r²SCAN": {"method": {"name": "r²SCAN supercell at one k-point, searched from several starting structures in PBEsol, with more supplied afterwards, corrected for its size, and set against HSE06's band edges, with the energies of the states that are stable or nearly so from a larger supercell of 252 atoms, with the 4f electrons of Er held in the core, as many as Er³⁺ has", "program": "VASP 6.6.1 for the supercells and the alignment of the band edges, and our DFT code for the host's permittivities, gap in HSE06 and competing phases, with our own scripts for the search, the relaxations and the size correction", "known_error": "As it's run here, 23 levels of single acceptors were 0.20 eV from measured ones on average, or 48% of their mean depth, and mostly too deep. It gave no value for 1 more, which may be the harder ones. The tests of the method as it's run here weren't blind: the calculation, and our rules for which values count, were refined after results on those cases had been seen, though nothing was fitted to them. With earlier builds and no larger supercell, a blind test missed our pass mark on 15 acceptors, whose depths were 0.20 eV from measured ones on average (75% of the mean depth), and mostly too large. Any level at which the 4f shell of Er gains or loses an electron is missing, and so is any charge that needs one. Localised holes have come out as much as 0.8 eV too deep, which for Zn in Ga₂O₃ was 108% of the measured depth. Formation energies were checked only for 8 interstitial 3d metals in Si, and were 0.43 eV (16%) from measured ones on average, and mostly too low.", "formation_energies": "They are VASP's, all raised by 0.61 eV, which is our DFT code's difference from it on single points at a charge of −1, each with its own elements. That is because VASP's PAW files here are lighter. The codes' difference can change with the guest's valence and bonds, so at another charge most of that shift may not apply."}, "values": {"host_band_gap_in_HSE06_eV": 7.25, "stable_charges": null, "transition_levels": [{"charges": "+2/+1", "above_valence_band_eV": null, "below_conduction_band_eV": null}, {"charges": "+1/0", "above_valence_band_eV": null, "below_conduction_band_eV": null}, {"charges": "0/-1", "rests_on": "the carrier's orbital in the distorted cell without it, which avoids self-interaction", "above_valence_band_eV": 2.08, "below_conduction_band_eV": 5.17, "kind": "hole localised at the defect"}], "formation_energy_with_fermi_level_at_valence_band_top_eV": {"+2": 3.21, "+1": null, "0": 5.42, "-1": 7.5}, "formation_energy_with_fermi_level_in_mid_gap_eV": 3.88, "growth_for_these_energies": {"favours_the_defect": "most", "chemical_potentials_from_elements_at_0_K_eV": {"Er": -8.2, "Si": -7.1}, "in_equilibrium_with": ["O₂ gas at 1000 K and 1 bar", "solid Er₂Si₂O₇ from the Materials Project", "solid HfO₂ from the Materials Project"]}, "unpaired_electrons_outside_4f_shells": {"+2": 1, "+1": 0, "0": 1, "-1": 0}, "capture_of_a_carrier": {"charge_before": 0, "captures": "electron", "zero_phonon_line_eV": 5.17, "relaxation_energy_eV": 1.52, "mean_phonon_energy_meV": 84, "huang_rhys_factor": null, "classical_barrier_to_nonradiative_capture_eV": 2.2, "emission_peak_if_radiative_eV": 3.65, "emission_width_at_300_K_eV": 0.87}}, "bader_charges": {"method": "Bader's partition of r²SCAN's density in our DFT code, on VASP's structures and spins, in units of e. They are usually much smaller than formal charges.", "by_the_cell's_charge": {"+3": {"guest": 2.11, "atom_that_it_replaces": 3.32, "nearest_neighbours": [{"element": "O", "count": 5, "mean_charge": -1.39, "in_the_perfect_crystal": -1.53}]}, "+2": {"guest": 2.12, "atom_that_it_replaces": 3.32, "nearest_neighbours": [{"element": "O", "count": 6, "mean_charge": -1.25, "in_the_perfect_crystal": -1.53}]}, "−1": {"guest": 2.08, "atom_that_it_replaces": 3.32, "nearest_neighbours": [{"element": "O", "count": 4, "mean_charge": -1.31, "in_the_perfect_crystal": -1.53}]}}}, "second_code": {"method": "Our DFT code repeated the stable states in r²SCAN as single points on VASP's structures and spins, with its own PAW files and its own energies of the elements. It then searched each for a lower electronic state, with the spin free and the atoms held. The structures, the band edges, any change in a larger supercell and any hydrogen-like estimate are taken from the first calculation, so those aren't checked. For a localised carrier only the closed shell at its structure was repeated, since its energy is taken from that.", "levels_above_valence_band": {"(0/−1)": {"VASP_eV": 2.08, "dft_eV": 2.08, "difference_as_percent_of_the_gap": 0.0}}, "formation_energy_from_the_elements_in_mid_gap": {"VASP_eV": 2.17, "dft_eV": 2.78, "difference_as_percent": 28.2}, "search_by_charge": {"+3": "It found no state more than 0.05 eV lower.", "+2": "It found no state more than 0.05 eV lower.", "−1": "It found no state more than 0.05 eV lower."}}}, "HSE06": {"method": {"name": "HSE06 supercell at one k-point, with the atoms relaxed from where r²SCAN left them after a search in PBEsol, and from the structures that were supplied afterwards, and corrected for its size, with r²SCAN's changes of energy in a larger supercell of 252 atoms, with the 4f electrons of Er held in the core, as many as Er³⁺ has", "program": "Our DFT code, after the semilocal runs in VASP 6.6.1, with our own scripts for the search, the relaxations and the size correction", "known_error": "As it's run here, 22 levels of single acceptors were 0.12 eV from measured ones on average, or 29% of their mean depth. It gave no value for 2 more, which may be the harder ones. The tests of the method as it's run here weren't blind: the calculation, and our rules for which values count, were refined after results on those cases had been seen, though nothing was fitted to them. Any level at which the 4f shell of Er gains or loses an electron is missing, and so is any charge that needs one. It usually binds a localised hole less deeply than the study in r²SCAN does."}, "values": {"host_band_gap_eV": 7.25, "stable_charges": null, "transition_levels": [{"charges": "+2/+1", "above_valence_band_eV": null, "below_conduction_band_eV": null}, {"charges": "+1/0", "above_valence_band_eV": null, "below_conduction_band_eV": null}, {"charges": "0/-1", "above_valence_band_eV": 1.64, "below_conduction_band_eV": 5.61}], "capture_of_a_carrier": {"charge_before": 0, "captures": "electron", "zero_phonon_line_eV": 5.61, "relaxation_energy_eV": 1.68, "mean_phonon_energy_meV": 87, "huang_rhys_factor": null, "classical_barrier_to_nonradiative_capture_eV": 2.29, "emission_peak_if_radiative_eV": 3.92, "emission_width_at_300_K_eV": 0.93}}}, "DD-RSH-CAM": {"method": {"name": "DD-RSH-CAM supercell at one k-point, with the atoms relaxed from where r²SCAN left them after a search in PBEsol, and from the structures that were supplied afterwards, and corrected for its size, with r²SCAN's changes of energy in a larger supercell of 252 atoms, with the 4f electrons of Er held in the core, as many as Er³⁺ has", "program": "Our DFT code, after the semilocal runs in VASP 6.6.1, with our own scripts for the search, the relaxations and the size correction", "known_error": "As it's run here, 20 levels of single acceptors were 0.53 eV from measured ones on average, or 122% of their mean depth, and mostly too deep. We count that as a miss. It gave no value for 4 more, which may be the harder ones. The tests of the method as it's run here weren't blind: the calculation, and our rules for which values count, were refined after results on those cases had been seen, though nothing was fitted to them. Any level at which the 4f shell of Er gains or loses an electron is missing, and so is any charge that needs one. Localised holes have come out over 1 eV too deep, which for Li in MgO is over 150% of the measured depth."}, "values": {"host_band_gap_eV": 8.89, "stable_charges": null, "transition_levels": [{"charges": "+2/+1", "above_valence_band_eV": null, "below_conduction_band_eV": null}, {"charges": "+1/0", "above_valence_band_eV": null, "below_conduction_band_eV": null}, {"charges": "0/-1", "above_valence_band_eV": 2.64, "below_conduction_band_eV": 6.25}], "capture_of_a_carrier": {"charge_before": 0, "captures": "electron", "zero_phonon_line_eV": 6.25, "relaxation_energy_eV": 1.84, "mean_phonon_energy_meV": 86, "huang_rhys_factor": null, "classical_barrier_to_nonradiative_capture_eV": 2.65, "emission_peak_if_radiative_eV": 4.41, "emission_width_at_300_K_eV": 0.97}}}}, "agreement": "This defect has no settled list of stable charges in r²SCAN, HSE06 or DD-RSH-CAM, so the functionals aren't compared on those, or on whether it has donor or acceptor levels. The one level that can be compared is (0/−1): r²SCAN, HSE06 and DD-RSH-CAM put it 29%, 23% and 30% of the way up their gaps, and differ by 7% of the gap. Levels that aren't settled in r²SCAN, HSE06 and DD-RSH-CAM are left out of this comparison, and may differ more. These results aren't independent: they share the structures that were supplied, the hybrids otherwise start from r²SCAN's structures and spins, or from each other's, and try no other charge, and r²SCAN takes HSE06's band edges. At a charge of +3 the two hybrids ended in different structures. Each tried the other's only where its notes say so, and no value of r²SCAN's comes from either.", "formation_energy_from_the_elements_in_mid_gap": {"about": "The guest comes from its element at 0 K, and any atom that it replaces returns to its own, so no compound limits their chemical potentials. The Fermi level is in the middle of HSE06's gap, and each method has its own lowest charge there. The elements have r²SCAN's structures and magnetic orders in each method, but for weak moments and moves worth under 0.05 eV, and any change that r²SCAN found in a larger supercell is added in each. Unless it's noted otherwise, the r²SCAN and rev-vdW-DF2 values are VASP's, shifted by our DFT code's difference from it on single points in r²SCAN. The HSE06 value comes from the same code and supercells as its levels, with no dispersion forces. The rev-vdW-DF2 value comes from single points in VASP on r²SCAN's structures and spins, at each charge within 0.5 eV of the lowest in r²SCAN. HSE06's and rev-vdW-DF2's formation energies haven't been checked against measurements. The shift of VASP's values is 0.61 eV upwards. The 4f electrons of Er are held in the core, in the metal too, which may move all these values alike by some tenths of an eV.", "r²SCAN": {"program": "VASP, shifted towards our DFT code", "charge": -1, "energy_eV": 2.78}, "HSE06": {"program": "our DFT code", "charge": -1, "energy_eV": 2.96, "by_charge_with_fermi_level_at_valence_band_top_eV": {"0": 4.94, "−1": 6.58}}, "rev-vdW-DF2": {"program": "VASP, shifted towards our DFT code", "charge": -1, "energy_eV": 3.08}, "agreement": {"on_the_sign": "they agree", "spread_eV": 0.3, "spread_as_percent_of_the_mean_size": 10}}, "explaining_quantities": {"about": "These are for the first supercell, and the charges that came out stable, except those whose energy is only an estimate. Each functional relaxes from the last one's structure, and stops once it's predicted to gain under 8 meV more (16 in r²SCAN, after its first step), so distances may be a few hundredths of an Å off its own minimum, or still the last one's. One k-point can split bonds that should be equal, by as much as 6% for a soft centre in a narrow gap, and so a splitting of that size doesn't show a real distortion. A guest's move off its site may be false too. Orbitals are Kohn–Sham ones at the supercell's one k-point, which misses the band edges, and count from that functional's own valence-band top with no correction for the cell's charge, so they aren't transition levels. The nearest atoms needn't all be bonded.", "host_band_edges_on_r²SCAN's_structure_with_the_mean_potentials_aligned": {"r²SCAN": {"valence_band_top_eV": 0.0, "conduction_band_bottom_eV": 5.95}, "HSE06": {"valence_band_top_eV": -0.82, "conduction_band_bottom_eV": 6.43}}, "host_static_permittivity_in_r²SCAN_principal_values": [11.6, 11.6, 11.6], "r²SCAN": {"moments_and_shares": "within VASP's atomic spheres", "nearest_atoms_of_the_replaced_atom_Å": {"O": [1.63, 1.63, 1.63, 1.63]}, "by_charge": {"+3": {"is_settled": false, "nearest_atoms_Å": {"O": [2.01, 2.05, 2.2, 2.21, 2.36, 2.51]}, "guest_off_its_site_Å": 1.56, "largest_move_of_a_host_atom_Å": 1.27, "the_cell's_moment_μB": 2, "moment_on_the_guest_μB": -0.03, "highest_filled_orbital": {"eV": -0.01, "percent_on_the_guest": 5}, "lowest_empty_orbital": {"eV": 0.64, "percent_on_the_guest": 1}}, "+2": {"is_settled": false, "nearest_atoms_Å": {"O": [2.02, 2.03, 2.26, 2.26, 2.36, 2.37]}, "guest_off_its_site_Å": 1.38, "largest_move_of_a_host_atom_Å": 1.24, "the_cell's_moment_μB": 1, "moment_on_the_guest_μB": -0.01, "highest_filled_orbital": {"eV": 0.37, "percent_on_the_guest": 5}, "lowest_empty_orbital": {"eV": 1.89, "percent_on_the_guest": 1}}, "0": {"is_settled": false, "nearest_atoms_Å": {"O": [2.0, 2.01, 2.07, 2.07]}, "guest_off_its_site_Å": 0.52, "largest_move_of_a_host_atom_Å": 0.83, "percent_of_the_trapped_carrier_on_the_guest": 14}, "-1": {"is_settled": false, "nearest_atoms_Å": {"O": [1.99, 1.99, 1.99, 1.99]}, "guest_off_its_site_Å": 0.01, "largest_move_of_a_host_atom_Å": 0.39, "the_cell's_moment_μB": 0, "highest_filled_orbital": {"eV": 0.11, "percent_on_the_guest": 11}, "lowest_empty_orbital": {"eV": 5.99, "percent_on_the_guest": 1}}}}, "HSE06": {"moments_and_shares": "Hirshfeld's and Voronoi's, in our DFT code", "nearest_atoms_of_the_replaced_atom_Å": {"O": [1.62, 1.62, 1.62, 1.62]}, "by_charge": {"+3": {"is_settled": false, "nearest_atoms_Å": {"O": [2.02, 2.03, 2.2, 2.21, 2.45]}, "guest_off_its_site_Å": 1.62, "largest_move_of_a_host_atom_Å": 0.95, "the_cell's_moment_μB": 2, "moment_on_the_guest_μB": 0.01, "highest_filled_orbital": {"eV": 0.08, "percent_on_the_guest": 2}, "lowest_empty_orbital": {"eV": 2.36, "percent_on_the_guest": 1}}, "+2": {"is_settled": false, "nearest_atoms_Å": {"O": [2.01, 2.03, 2.26, 2.27, 2.4, 2.4]}, "guest_off_its_site_Å": 1.38, "largest_move_of_a_host_atom_Å": 1.27, "the_cell's_moment_μB": 1, "moment_on_the_guest_μB": 0.01, "highest_filled_orbital": {"eV": 0.49, "percent_on_the_guest": 1}, "lowest_empty_orbital": {"eV": 3.67, "percent_on_the_guest": 1}}, "+1": {"is_settled": false, "nearest_atoms_Å": {"O": [1.99, 2.03, 2.09, 2.37]}, "guest_off_its_site_Å": 0.65, "largest_move_of_a_host_atom_Å": 1.27, "the_cell's_moment_μB": 0, "highest_filled_orbital": {"eV": 0.15, "percent_on_the_guest": 0}, "lowest_empty_orbital": {"eV": 5.49, "percent_on_the_guest": 8}}, "0": {"is_settled": false, "nearest_atoms_Å": {"O": [2.01, 2.01, 2.08, 2.1]}, "guest_off_its_site_Å": 0.53, "largest_move_of_a_host_atom_Å": 0.88, "the_cell's_moment_μB": 1, "moment_on_the_guest_μB": 0.04, "highest_filled_orbital": {"eV": 0.13, "percent_on_the_guest": 0}, "lowest_empty_orbital": {"eV": 3.02, "percent_on_the_guest": 4}}, "-1": {"is_settled": false, "nearest_atoms_Å": {"O": [1.99, 1.99, 1.99, 1.99]}, "guest_off_its_site_Å": 0.0, "largest_move_of_a_host_atom_Å": 0.4, "the_cell's_moment_μB": 0, "highest_filled_orbital": {"eV": 0.14, "percent_on_the_guest": 2}, "lowest_empty_orbital": {"eV": 7.26, "percent_on_the_guest": 1}}}}, "DD-RSH-CAM": {"moments_and_shares": "Hirshfeld's and Voronoi's, in our DFT code", "nearest_atoms_of_the_replaced_atom_Å": {"O": [1.61, 1.61, 1.61, 1.61]}, "by_charge": {"+3": {"is_settled": false, "nearest_atoms_Å": {"O": [2.01, 2.15, 2.21, 2.26, 2.36, 2.39]}, "guest_off_its_site_Å": 1.48, "largest_move_of_a_host_atom_Å": 1.31, "the_cell's_moment_μB": 2, "moment_on_the_guest_μB": 0.02, "highest_filled_orbital": {"eV": 0.16, "percent_on_the_guest": 1}, "lowest_empty_orbital": {"eV": 4.77, "percent_on_the_guest": 3}}, "+2": {"is_settled": false, "nearest_atoms_Å": {"O": [2.02, 2.03, 2.26, 2.26, 2.39, 2.41]}, "guest_off_its_site_Å": 1.39, "largest_move_of_a_host_atom_Å": 1.33, "the_cell's_moment_μB": 1, "moment_on_the_guest_μB": 0.0, "highest_filled_orbital": {"eV": 0.44, "percent_on_the_guest": 1}, "lowest_empty_orbital": {"eV": 5.9, "percent_on_the_guest": 1}}, "+1": {"is_settled": false, "nearest_atoms_Å": {"O": [2.0, 2.04, 2.09, 2.39]}, "guest_off_its_site_Å": 0.63, "largest_move_of_a_host_atom_Å": 1.28, "the_cell's_moment_μB": 0, "highest_filled_orbital": {"eV": 0.18, "percent_on_the_guest": 0}, "lowest_empty_orbital": {"eV": 7.35, "percent_on_the_guest": 10}}, "0": {"is_settled": false, "nearest_atoms_Å": {"O": [2.02, 2.02, 2.08, 2.11]}, "guest_off_its_site_Å": 0.51, "largest_move_of_a_host_atom_Å": 0.88, "the_cell's_moment_μB": 1, "moment_on_the_guest_μB": 0.03, "highest_filled_orbital": {"eV": 0.15, "percent_on_the_guest": 0}, "lowest_empty_orbital": {"eV": 5.11, "percent_on_the_guest": 4}}, "-1": {"is_settled": false, "nearest_atoms_Å": {"O": [1.99, 1.99, 1.99, 1.99]}, "guest_off_its_site_Å": 0.0, "largest_move_of_a_host_atom_Å": 0.41, "the_cell's_moment_μB": 0, "highest_filled_orbital": {"eV": 0.16, "percent_on_the_guest": 2}, "lowest_empty_orbital": {"eV": 8.9, "percent_on_the_guest": 1}}}}}, "structure": {"host": {"relaxed_in": "r²SCAN", "relaxed_by": "our DFT code", "origin_choice": 2, "cell": {"a": 6.581, "c": 5.971}, "sites": [["Hf", "4a", 0, 0.75, 0.125], ["Si", "4b", 0, 0.25, 0.375], ["O", "16h", 0, 0.0654, 0.1948]], "starting_structure": "a measured one from the Crystallography Open Database"}, "defect_in_r²SCAN": {"supercell_vectors_Å": [[6.581, -6.581, 5.971], [6.581, 6.581, 5.971], [-6.581, -6.581, 5.971]], "the_16_nearest_atoms_from_the_guest_by_charge_Å": {"+3, not settled": [["O", 0.15, -1.22, 1.59], ["O", -1.62, 0.38, -1.19], ["O", 2.18, 0.17, -0.18], ["O", 0.02, 2.13, 0.6], ["O", 0.75, -0.96, -2.02], ["O", -1.96, -1.55, 0.22], ["O", -1.39, -2.15, -0.77], ["Si", 2.21, -1.08, -1.26], ["O", 0.85, 2.19, -1.67], ["O", -1.23, 0.94, 2.63], ["Si", -1.22, 2.27, 1.69], ["Hf", -1.31, 2.45, -1.4], ["Hf", 2.23, -1.11, 1.87], ["O", 2.2, -2.26, -0.17], ["O", 2.12, 1.03, 2.12], ["Hf", 2.22, 2.35, 0.22]], "+2, not settled": [["O", 0.41, -1.28, 1.51], ["O", -1.45, 0.43, -1.36], ["O", 2.23, 0.23, -0.27], ["O", 0.17, 2.21, 0.45], ["O", -1.68, -1.66, -0.1], ["O", 0.77, -0.98, -2.01], ["O", -2.17, -1.16, 1.07], ["Si", 2.28, -1.03, -1.36], ["O", -1.01, 1.02, 2.48], ["Si", -1.06, 2.36, 1.55], ["O", 1.03, 2.28, -1.81], ["Hf", -1.13, 2.45, -1.58], ["Hf", 2.4, -1.06, 1.75], ["O", 2.3, 1.09, 1.99], ["O", 2.41, -2.22, -0.29], ["Hf", -1.12, -0.76, -3.0]], "0, not settled": [["O", 0.62, -1.31, -1.39], ["O", 0.59, 1.33, -1.38], ["O", 1.67, 0.02, 1.23], ["O", -1.05, 0.03, 1.79], ["O", -2.65, -1.17, -0.44], ["O", -2.66, 1.21, -0.44], ["O", -1.54, 0.01, -2.61], ["Hf", 0.58, 0.02, -3.08], ["Hf", 0.63, 0.02, 3.08], ["Si", -2.77, 0.02, -1.56], ["O", -0.69, -3.13, 0.39], ["O", -0.7, 3.18, 0.39], ["Hf", -3.03, 0.02, 1.41], ["O", 0.56, -2.07, 2.57], ["O", 0.57, 2.11, 2.58], ["Si", 0.53, -3.25, 1.45]], "-1, not settled": [["O", 0.0, -1.36, -1.44], ["O", -1.36, 0.01, 1.44], ["O", 0.01, 1.37, -1.44], ["O", 1.37, 0.0, 1.44], ["Hf", 0.0, 0.0, 3.09], ["Hf", 0.0, 0.0, -3.09], ["O", -2.08, 0.01, -2.6], ["O", 0.0, -2.08, 2.6], ["O", 0.01, 2.09, 2.6], ["O", 2.09, 0.0, -2.6], ["O", -3.23, -1.21, -0.42], ["O", -1.21, -3.23, 0.41], ["O", 1.22, -3.23, 0.42], ["O", -3.23, 1.22, -0.41], ["O", -1.21, 3.24, 0.42], ["O", 3.24, -1.21, -0.42]]}}}, "notes": {"on all the methods": ["Charges from +3 to −1 were calculated, in a supercell of 96 atoms whose images lie 11.1 Å apart. There, at one mean-value k-point, away from Γ, VASP relaxed 73 defect structures with PBEsol, and then, with r²SCAN, the best at each charge that the defect held. A relaxation stops, often at its first step in the second functional, once it is predicted to gain under 4 meV more in the first or 8 meV in the second (16 after its first step), and that gain is counted. One that runs out of steps may have up to 50 meV left. The size correction (after Kumagai and Oba) uses a static permittivity of 11.6. Of the structures in PBEsol, 44 began from random distortions, at charges of +3, +2, +1, 0 and −1, and four of these came to no usable end. Where PBEsol left other forms near the best there, the lowest few were relaxed in r²SCAN too. Last, seven in PBEsol began from the best structure of a nearby charge. That stage, with its finds carried to nearby charges, lowered the first supercell's own state by 0.06 eV at −1. After all that, one more structure was supplied, since other runs of ours suggested a lower state or a further stable charge. At +3 there was one that we had reached by relaxations, at this charge or others, from a structure that our searches by DFT had found for another guest in this crystal. That one was relaxed in r²SCAN in the first supercell and, if it was sound there, in the larger one, which decides. That lowered r²SCAN's own state by 0.20 eV at +3.", "The 4f electrons of Er are held in the core, so any band edge, level or trapping that they would bring is left out.", "Only the nearest neighbours are listed, so longer bonds may be left out.", "Every value leaves out spin–orbit coupling, which in r²SCAN hardly changes the host's gap.", "The host was relaxed with its symmetry kept. On a coarser k-mesh that both codes took, VASP's gap with the supercell's PAW files differs from our DFT code's in HSE06 by −0.108 eV (−1.5%), and in DD-RSH-CAM by −0.195 eV (−2.2%). The conduction-band bottom is set by our DFT code's gap, so depths below it from VASP's cells would change by as much against VASP's own.", "DD-RSH-CAM's share of exact exchange comes from the electronic permittivity in r²SCAN, and wasn't made self-consistent. Fitted to the screening in the random-phase approximation on r²SCAN's bands, its inverse range is 1.49 Å⁻¹.", "The search can still miss a lower structure. In 91 settled defects of a random sample, twelve further random starting structures at each charge that they held lowered the least energy at some Fermi level by over 0.1 eV in 11, in r²SCAN's first supercell. The median of those falls was 0.4 eV (17% of the gap), and the largest 1.9 eV. Counting unstable charges too, 27 of 424 states fell by over 0.1 eV. This record's values include no such further random structures.", "At a charge of −1, the stage with random starts replaced the search's earlier state, for a gain of under 0.5 eV. That earlier state didn't go on to any larger supercell or hybrid, where it could be the lower. ", "To scale any error here, 0.1 eV is 1.4% of this crystal's gap in HSE06. The tests and other runs of ours that the methods' notes cite mostly used earlier builds of the programs."], "on r²SCAN": ["Aligned by the mean electrostatic potential, HSE06's valence-band top lies 0.82 eV below r²SCAN's, and its conduction-band bottom 0.48 eV above r²SCAN's, whose gap is 5.95 eV with the supercell's settings. Unless it is said below, a deep level stays put while those edges move, so its depth changes by that edge's shift.", "With r²SCAN, VASP also relaxed the states that are stable or nearly so in a larger supercell, of 252 atoms whose images lie 14.5 Å apart, and corrected them likewise. That changed their energies by −0.21 eV at +3, −0.13 eV at +2, +0.09 eV at +1, +0.02 eV at 0 with the hole trapped and −0.05 eV at −1. The results include those changes, while the structures and the relaxation that follows a capture are the first cell's. Any other charge takes the change of the nearest one that was repeated without a trapped carrier. Counting from the valence-band top, the first cell alone gave (+3/+2) at 0.51 eV; (+2/0) unsettled at 1.03 eV; (0/−1) at 2.14 eV. Not all of that is settled.", "The charges' crossing (+2/−1) lies 1.43 eV above the valence-band top. At the level (0/−1) the hole is localised on a pair of O that were 2.28 Å apart. Its energy is taken from the orbital that it empties, in the distorted cell with that orbital filled, since r²SCAN would spread it out, and moves with the valence-band top from r²SCAN to HSE06.", "At a charge of −1, it has 4 O at 1.99 Å, where Si had 4 O at 1.62 Å. At a charge of +2, with one unpaired electron and 85% of the atoms' spin on two O, it has 6 O at 2.02 to 2.37 Å, where Si had 4 O at 1.62 Å (of which 1 O is now 2.68 Å away), and lies 1.4 Å off the site, and one O atom has moved 1.2 Å off its site, and two O have formed a bond of 1.36 Å. At a charge of +3, with two unpaired electrons and 82% of the atoms' spin on three O, it has 5 O at 2.01 to 2.36 Å, where Si had 4 O at 1.62 Å (of which 2 O are now 2.51 to 2.67 Å away), and lies 1.6 Å off the site, and one O atom has moved 1.3 Å off its site, and two O have formed a bond of 1.29 Å. At a charge of 0 the defect has the localised hole. It is shared by two O, which close from 2.28 to 2.04 Å and hold 46% and 29% of its orbital.", "At a charge of +1 it or the atoms near it can rearrange, but the best such structure that was found misses being stable by 0.17 eV where it comes nearest: it has 4 O at 2.00 to 2.32 Å, where Si had 4 O at 1.62 Å, and lies 0.6 Å off the site, and one O atom has moved 1.2 Å away from the defect's site, and two O have formed a bond of 1.50 Å.", "At a charge of 0 the defect can capture an electron from the conduction-band bottom, which frees 5.17 eV. The atoms then move, by 8.6 amu^½ Å in mass-weighted distance, and give 1.52 eV to phonons, so the emission peaks at 3.65 eV. Of that relaxation, 0.35 eV is the correction for the cell's size, mostly for the ions' polarisation beyond it. The motion and its forces are only those within the cell. By the forces that set off that motion, the phonons' mean energy is 84 meV. That makes the band 0.84 eV wide at half its height in the cold, and 0.87 eV at 300 K. The two states' parabolas cross 2.2 eV up, which is the classical barrier to capture without light. Any error in HSE06's gap passes into these energies. Stiff modes rule the phonons' mean energy, and far softer ones the atoms' motion, so that Huang–Rhys factor can't be trusted. This isn't the light of a transition within Er's own d or f shells, which wasn't calculated. The electron is taken from its band's edge, though by this method it first traps itself in this crystal, by 0.55 eV, which would lower the zero-phonon line by as much. In our tests of an earlier version of this method in GaN, emission peaks were 0.15 to 0.9 eV too low, or 4 to 26% of its gap.", "At a charge of +3 the last hole lies on the host, is repelled by the defect, and is bound by less than the valence-band top moves from r²SCAN to HSE06, so that charge isn't counted. The closed shell at a charge of +1 came out unstable beside a stable open one, from whose structure it may not have been started. So a lower form or spin of it may have been missed, and its energy and levels aren't settled. By this method a hole also traps itself in the perfect crystal, by 0.36 eV, so no more than the rest of its depth binds it to the defect. Whether a charge more positive than +2 is stable isn't known, since that turns on an energy that this method can't give.", "These numbers aren't settled, and are only for information. The charges that came out stable are +3, +2, 0 and −1. With the Fermi level at the valence-band top, the formation energy came out at 2.62 eV at a charge of +3 and 4.48 eV at +1. Counted from the valence-band top, the runs put the level (+3/+2) at 0.59 eV and the level (+2/0) at 1.11 eV.", "O₂ is taken as no richer than at 1000 K and 1 bar, and all else is at 0 K.", "The supercell's shape and volume were held, and the strain around this Er reaches its images, so the formation energies may be too high or too low.", "HSE06 often makes so wide a gap too narrow, by a few tenths of an eV or, in the widest, by over 2 eV, so levels may lie further from one edge or both than is given, and one just inside the true gap may be missed. The edges' error also passes into the formation energies of charged states, and of those with a shallow or localised carrier.", "At a charge of +2, some of the holes are in a bond between the host's own O atoms. In r²SCAN the lowest such bond that we found in the perfect crystal, calculated likewise, has its own level (+2/0) 0.18 eV below the valence-band top.", "The chemical potentials rest on energies at 0 K in r²SCAN, by our DFT code, of the elements, the host and any competing phases, each relaxed within its symmetry and searched for lower magnetic states in small cells. Those phases were picked from lists of known and predicted crystals by earlier calculations and learned potentials' estimates, so one may have been missed. Unmeasured cells that seem to be only the host with a little of the guest weren't counted.", "In our DFT code's runs too the 4f electrons of Er were held in the core, which can put a potential that is counted from the metal some tenths of an eV off.", "Between the charges +3 and +2 this Er's Bader charge changes by only 0.01 e, so the carriers that make that difference probably lie mostly on the host's atoms.", "Between the charges +2 and −1 this Er's Bader charge changes by only 0.04 e, so the carriers that make that difference probably lie mostly on the host's atoms."], "on HSE06": ["Our DFT code then relaxed the perfect cell and seven of the defect's structures in HSE06, on the same lattice. The perfect cell's atoms moved by up to 0.01 Å, which gained 0.07 eV, and the defect's structures were given the same moves beforehand. The valence-band top and the gap of 7.24 eV are HSE06's by our DFT code for the crystal's own cell, whose atoms were relaxed likewise, but on a k-mesh and with its symmetry kept. That hardly changed the gap.", "The study in r²SCAN has these doubts. At a charge of +3 the last hole lies on the host, is repelled by the defect, and is bound by less than the valence-band top moves from r²SCAN to HSE06, so that charge isn't counted. The closed shell at a charge of +1 came out unstable beside a stable open one, from whose structure it may not have been started. So a lower form or spin of it may have been missed, and its energy and levels aren't settled. By this method a hole also traps itself in the perfect crystal, by 0.36 eV, so no more than the rest of its depth binds it to the defect. Whether a charge more positive than +2 is stable isn't known, since that turns on an energy that this method can't give. The hybrid started only from what was supplied, and from that study's structures, so a level beside a charge of +1 isn't settled here either.", "A charge of +3 isn't counted, since in r²SCAN the last carrier at +3 lies on the host, and is repelled by the defect.", "At each structure's end our DFT code searched for a lower electronic state, with the net spin free. The atoms were held in that search, so it can miss a state that is lower only once they have moved. For the states that count it found none more than 0.03 eV lower.", "Last, this hybrid relaxed the defect straight from each supplied structure. At +3 that gave the state that counts, whose gain on relaxing is from there.", "With r²SCAN, VASP also relaxed the states that are stable or nearly so in a larger supercell, of 252 atoms whose images lie 14.5 Å apart, and corrected them likewise. That changed their energies by −0.21 eV at +3, −0.13 eV at +2, +0.09 eV at +1, +0.02 eV at 0 and −0.05 eV at −1. HSE06 wasn't run in that cell, and its energies at those charges are given the same changes. Any other charge takes the change of the nearest one that was repeated without a trapped carrier. Where its own hole is spread and not trapped, that state takes the change of the one without it.", "As the Fermi level rises through the gap, the defect's charge seems to go from +3 to +2, then +1, then 0, then −1. (+3/+2) isn't settled, and came out 0.70 eV above the valence-band top and 6.55 eV below the conduction-band bottom. (+2/+1) isn't settled, and came out 1.43 eV above the valence-band top and 5.82 eV below the conduction-band bottom. (+1/0) isn't settled, and came out 1.62 eV above the valence-band top and 5.62 eV below the conduction-band bottom. (0/−1) lies 1.64 eV above the valence-band top and 5.61 eV below the conduction-band bottom.", "Counting from the valence-band top, the study from r²SCAN's energies, in the same gap, has (+3/+2) at 0.59 eV; (+2/0) unsettled at 1.11 eV; (0/−1) at 2.08 eV. That study's energy at a charge of 0 isn't plain r²SCAN's, whose self-interaction tends to spread a carrier. The trapped hole's energy is taken from its orbital, as calculated in the same structure without that carrier. Not all of that study's levels are settled.", "At a charge of −1, it has 4 O at 1.99 Å, where Si had 4 O at 1.62 Å. At a charge of 0, with one unpaired electron and 86% of the atoms' spin on two O, it has 4 O at 2.01 to 2.10 Å, where Si had 4 O at 1.62 Å, and lies 0.5 Å off the site, and one O atom has moved 0.9 Å away from the defect's site. At a charge of +1, it has 4 O at 1.99 to 2.37 Å, where Si had 4 O at 1.62 Å, and lies 0.6 Å off the site, and one O atom has moved 1.3 Å away from the defect's site, and two O have formed a bond of 1.43 Å. At a charge of +2, with one unpaired electron and 90% of the atoms' spin on two O, it has 6 O at 2.01 to 2.40 Å, where Si had 4 O at 1.62 Å (of which 1 O is now 2.67 Å away), and lies 1.4 Å off the site, and one O atom has moved 1.3 Å off its site, and two O have formed a bond of 1.30 Å. At a charge of +3, with two unpaired electrons and 90% of the atoms' spin on two O, it has 5 O at 2.02 to 2.45 Å, where Si had 4 O at 1.62 Å (of which 2 O are now 2.75 to 2.82 Å away), and lies 1.6 Å off the site, and one O atom has moved 0.9 Å off its site, and two O have formed a bond of 1.19 Å.", "The defect's own relaxation in HSE06 gained 0.40 eV at +3, 0.08 eV at +2, 0.09 eV at +1, 0.04 eV at 0 and 0.02 eV at −1. With self-interaction taken out, the study in r²SCAN traps a hole 2.08 eV from the valence-band top, at a charge of 0. Methods can differ by half an eV or more on such a carrier, even on one structure.", "At a charge of 0 the defect can capture an electron from the conduction-band bottom, which frees 5.61 eV. The atoms then move, by 8.8 amu^½ Å in mass-weighted distance, and give 1.68 eV to phonons, so the emission peaks at 3.92 eV. Of that relaxation, 0.29 eV is the correction for the cell's size, mostly for the ions' polarisation beyond it. The motion and its forces are only those within the cell. By the forces that set off that motion, the phonons' mean energy is 87 meV. That makes the band 0.90 eV wide at half its height in the cold, and 0.93 eV at 300 K. The two states' parabolas cross 2.3 eV up, which is the classical barrier to capture without light. Any error in HSE06's gap passes into these energies. Stiff modes rule the phonons' mean energy, and far softer ones the atoms' motion, so that Huang–Rhys factor can't be trusted. This isn't the light of a transition within Er's own d or f shells, which wasn't calculated. This hybrid's light, as it's calculated here, wasn't checked against measurement.", "HSE06 often makes so wide a gap too narrow, by a few tenths of an eV or, in the widest, by over 2 eV, so levels may lie further from one edge or both than is given, and one just inside the true gap may be missed.", "The search can miss holes that are trapped on separate anions, and the hybrid was given a further start for them only where its notes say so, on one choice of atoms. So a state with several holes may lie lower than any here, by some tenths of an eV or more, which would move or add levels on the valence band's side.", "This Er has no valence electron left to give once the defect's charge is −1, so at +1 the further holes are on the host's atoms."], "on DD-RSH-CAM": ["Our DFT code then relaxed the perfect cell and seven of the defect's structures in DD-RSH-CAM, on the same lattice. The perfect cell's atoms moved by up to 0.01 Å, which gained 0.30 eV, and the defect's structures were given the same moves beforehand. The valence-band top and the gap of 8.89 eV are DD-RSH-CAM's by our DFT code for the crystal's own cell, whose atoms were relaxed likewise, but on a k-mesh and with its symmetry kept. That narrowed the gap by 0.03 eV. DD-RSH-CAM's share of exact exchange falls from 100% at short range to 27% at long range, which is the inverse of the crystal's electronic permittivity, and is half way between at 0.3 Å. Where a band edge is made of d levels whose shell isn't full, DD-RSH-CAM's gap can be far too wide: by 1 to 3 eV in the monoxides from MnO to NiO (Liu et al., 2020, J. Phys.: Condens. Matter 32, 015502). In our tests it is 0.7 eV too wide in TiO₂, whose shell is empty, and in LiCoO₂, whose cobalt has no moment, it is 6.5 eV where HSE06 gives 4.2.", "The study in r²SCAN has these doubts. At a charge of +3 the last hole lies on the host, is repelled by the defect, and is bound by less than the valence-band top moves from r²SCAN to HSE06, so that charge isn't counted. The closed shell at a charge of +1 came out unstable beside a stable open one, from whose structure it may not have been started. So a lower form or spin of it may have been missed, and its energy and levels aren't settled. By this method a hole also traps itself in the perfect crystal, by 0.36 eV, so no more than the rest of its depth binds it to the defect. Whether a charge more positive than +2 is stable isn't known, since that turns on an energy that this method can't give. The hybrid started only from what was supplied, and from that study's structures, so a level beside a charge of +1 isn't settled here either.", "A charge of +3 isn't counted, since in r²SCAN the last carrier at +3 lies on the host, and is repelled by the defect.", "At each structure's end our DFT code searched for a lower electronic state, with the net spin free. The atoms were held in that search, so it can miss a state that is lower only once they have moved. For the states that count it found none more than 0.03 eV lower.", "Last, this hybrid relaxed the defect straight from each supplied structure. At +3 that gave the state that counts, whose gain on relaxing is from there.", "With r²SCAN, VASP also relaxed the states that are stable or nearly so in a larger supercell, of 252 atoms whose images lie 14.5 Å apart, and corrected them likewise. That changed their energies by −0.21 eV at +3, −0.13 eV at +2, +0.09 eV at +1, +0.02 eV at 0 and −0.05 eV at −1. DD-RSH-CAM wasn't run in that cell, and its energies at those charges are given the same changes. Any other charge takes the change of the nearest one that was repeated without a trapped carrier. Where its own hole is spread and not trapped, that state takes the change of the one without it.", "As the Fermi level rises through the gap, the defect's charge seems to go from +3 to +2, then +1, then 0, then −1. (+3/+2) isn't settled, and came out 1.60 eV above the valence-band top and 7.29 eV below the conduction-band bottom. (+2/+1) isn't settled, and came out 2.46 eV above the valence-band top and 6.44 eV below the conduction-band bottom. (+1/0) isn't settled, and came out 2.62 eV above the valence-band top and 6.27 eV below the conduction-band bottom. (0/−1) lies 2.64 eV above the valence-band top and 6.25 eV below the conduction-band bottom.", "Counting from the valence-band top, the study from r²SCAN's energies, in HSE06's gap of 7.2 eV, has (+3/+2) at 0.59 eV; (+2/0) unsettled at 1.11 eV; (0/−1) at 2.08 eV. That puts (+3/+2) 6.66 eV and (0/−1) 5.17 eV below HSE06's conduction-band bottom. That study's energy at a charge of 0 isn't plain r²SCAN's, whose self-interaction tends to spread a carrier. The trapped hole's energy is taken from its orbital, as calculated in the same structure without that carrier. Not all of that study's levels are settled.", "At a charge of −1, it has 4 O at 1.99 Å, where Si had 4 O at 1.61 Å. At a charge of 0, with one unpaired electron and 87% of the atoms' spin on two O, it has 4 O at 2.02 to 2.11 Å, where Si had 4 O at 1.61 Å, and lies 0.5 Å off the site, and one O atom has moved 0.9 Å away from the defect's site. At a charge of +1, it has 4 O at 2.00 to 2.39 Å, where Si had 4 O at 1.61 Å, and lies 0.6 Å off the site, and one O atom has moved 1.3 Å away from the defect's site, and two O have formed a bond of 1.41 Å. At a charge of +2, with one unpaired electron and 93% of the atoms' spin on two O, it has 6 O at 2.02 to 2.41 Å, where Si had 4 O at 1.61 Å (of which 1 O is now 2.67 Å away), and lies 1.4 Å off the site, and one O atom has moved 1.3 Å off its site, and two O have formed a bond of 1.29 Å. At a charge of +3, with two unpaired electrons and 85% of the atoms' spin on three O, it has 6 O at 2.01 to 2.39 Å, where Si had 4 O at 1.61 Å (of which 1 O is now 2.55 Å away), and lies 1.5 Å off the site, and one O atom has moved 1.3 Å off its site, and two O have formed a bond of 1.28 Å.", "The defect's own relaxation in DD-RSH-CAM gained 0.37 eV at +3, 0.14 eV at +2, 0.16 eV at +1, 0.08 eV at 0 and 0.04 eV at −1. With self-interaction taken out, the study in r²SCAN traps a hole 2.08 eV from the valence-band top, at a charge of 0. Methods can differ by half an eV or more on such a carrier, even on one structure.", "At a charge of 0 the defect can capture an electron from the conduction-band bottom, which frees 6.25 eV. The atoms then move, by 8.5 amu^½ Å in mass-weighted distance, and give 1.84 eV to phonons, so the emission peaks at 4.41 eV. Of that relaxation, 0.29 eV is the correction for the cell's size, mostly for the ions' polarisation beyond it. The motion and its forces are only those within the cell. By the forces that set off that motion, the phonons' mean energy is 86 meV. That makes the band 0.94 eV wide at half its height in the cold, and 0.97 eV at 300 K. The two states' parabolas cross 2.7 eV up, which is the classical barrier to capture without light. Any error in DD-RSH-CAM's gap passes into these energies. Stiff modes rule the phonons' mean energy, and far softer ones the atoms' motion, so that Huang–Rhys factor can't be trusted. This isn't the light of a transition within Er's own d or f shells, which wasn't calculated. This hybrid's light, as it's calculated here, wasn't checked against measurement.", "The search can miss holes that are trapped on separate anions, and the hybrid was given a further start for them only where its notes say so, on one choice of atoms. So a state with several holes may lie lower than any here, by some tenths of an eV or more, which would move or add levels on the valence band's side.", "This Er has no valence electron left to give once the defect's charge is −1, so at +1 the further holes are on the host's atoms."]}, "run_times": ["HSE06 single point, with a search for lower states, in our DFT code, 2 runs (96 atoms): 305 to 658 s each on 8 vCPUs (AMD EPYC, Intel Xeon).", "HSE06 relaxation, with a search for lower states, in our DFT code, 7 runs (96 atoms): 410 to 3,620 s each on 8 vCPUs (AMD EPYC, Intel Xeon).", "HSE06 band edges of the host in our DFT code (12 atoms): 18 s on 16 vCPUs (AMD EPYC).", "HSE06 relaxation of the host's own cell in our DFT code (12 atoms): 39 s on 8 vCPUs (AMD EPYC).", "HSE06 band edges of the host in our DFT code (12 atoms): 88 s on 8 vCPUs (Intel Xeon).", "DD-RSH-CAM single point, with a search for lower states, in our DFT code, 2 runs (96 atoms): 839 to 1,099 s each on 8 vCPUs (AMD EPYC).", "DD-RSH-CAM relaxation, with a search for lower states, in our DFT code, 7 runs (96 atoms): 620 to 9,368 s each on 8 vCPUs (AMD EPYC, Intel Xeon).", "DD-RSH-CAM band edges of the host in our DFT code (12 atoms): 33 s on 16 vCPUs (AMD EPYC).", "DD-RSH-CAM relaxation of the host's own cell in our DFT code (12 atoms): 637 s on 8 vCPUs (Intel Xeon).", "DD-RSH-CAM band edges of the host in our DFT code (12 atoms): 148 s on 8 vCPUs (Intel Xeon).", "HSE06 relaxation, with a search for lower states, in our DFT code (96 atoms): 77 s on one H100.", "DD-RSH-CAM relaxation, with a search for lower states, in our DFT code (96 atoms): 87 s on one H100.", "HSE06 single point of a reference in our DFT code, 2 runs (2 atoms): 11 to 30 s each on 8 vCPUs (AMD EPYC).", "r²SCAN single point, with a search for lower states, in our DFT code, 5 runs (96 atoms): 58 to 351 s each on 8 vCPUs (AMD EPYC, Intel Xeon).", "r²SCAN single point of a reference in our DFT code, 2 runs (2 atoms): 3 to 5 s each on 8 vCPUs (AMD EPYC)."]}